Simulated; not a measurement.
{"formula": "CsCe2CuTe4", "space_group": "Cmcm", "property": "magnetic ground state among collinear orders", "method": {"name": "r²SCAN+rVV10", "program": "dft", "known_error": "On compounds of Ce, Yb and the actinides in our tests, it told rightly whether a magnet has a net moment or is an antiferromagnet in 29 of 41, and gave moments to 30 of 43 that have no magnetic order. Its competing phases and elements may have used any of our builds. Put on one zero, their energies agreed within 0.13 meV per atom in nine of ten, but about one magnetic run in fifty ended in another state."}, "notes": ["The moments are spins alone, and a site's is that within a sphere whose radius is about 0.4 of its atom's shortest bond.", "The values with spin–orbit coupling rest on a further run, with no atom moved and the spins started along c. All the others leave it out. A small change in Ce's spin doesn't show that the coupling matters little.", "r²SCAN leaves the 4f electron of trivalent Ce at the Fermi level, which can make an insulator a metal. A partly filled 4f shell has several states in r²SCAN, and a calculation can end in one that is up to 0.1 eV per atom above the lowest.", "Beside the open 4f shell of trivalent Ce, Eu or Yb, the gap in r²SCAN+rVV10 usually opens at the 4f levels, and was 4 to 8 times too narrow in our tests on five oxides.", "The moment on Ce is the spin alone, without the orbital moment, which opposes the spin and is usually larger."], "caution": "Some of these results are doubtful; see the notes after them.", "values": {"magnetic_order": "antiferromagnetic", "kind_of_order_is_decided_in_this_method": false, "net_moment_μB_per_formula_unit": 0.0, "site_moments_μB": {"Ce": [1.05, -1.05]}, "with_spin_orbit": {"sizes_of_spin_moments_μB": {"Ce": 1.04}}, "without_it_on_the_same_k_points": {"sizes_of_spin_moments_μB": {"Ce": 1.05}}, "list_of_orders": [{"order": "the ground state's order (spins opposed in none of the Ce–Ce pairs at 4.53 Å, all at 4.69 Å, all at 5.94 Å and all at 6.53 Å)", "energy_meV_per_magnetic_atom": -2.6}, {"order": "spins opposed in all of the Ce–Ce pairs at 4.53 Å, 1/3 at 4.69 Å, all at 5.94 Å and all at 6.53 Å", "energy_meV_per_magnetic_atom": -2.4}, {"order": "spins opposed in all of the Ce–Ce pairs at 4.53 Å, 2/3 at 4.69 Å, all at 5.94 Å and none at 6.53 Å", "energy_meV_per_magnetic_atom": -2.2}, {"order": "spins opposed in none of the Ce–Ce pairs at 4.53 Å, all at 4.69 Å, none at 5.94 Å and all at 6.53 Å", "energy_meV_per_magnetic_atom": -2.0}, {"order": "parallel spins", "energy_meV_per_magnetic_atom": 0}]}, "structure": {"cell": {"a": 4.531, "b": 15.911, "c": 15.671}, "sites": [["Cs", "4c", 0, 0.1045, 0.25], ["Ce", "8f", 0, 0.3648, 0.0603], ["Cu", "4c", 0, 0.8358, 0.25], ["Te", "4a", 0, 0, 0], ["Te", "4c", 0, 0.4226, 0.25], ["Te", "8f", 0, 0.2624, 0.6146]], "relaxed_in": "r²SCAN+rVV10", "starting_structure": "a calculated one, made by putting other elements into a structure from the Materials Project or the Crystallography Open Database and relaxing it with the learned potential PET-OMat"}, "ground_state": {"method": "r²SCAN+rVV10", "program": "dft", "energy_above_hull_meV_per_atom": 7}, "notes_on_the_results": {"notes": ["By their coarse meshes of k-points, the list's energies can be several meV off.", "The magnetic order is undecided, since the states that were compared may fill their orbitals differently. The values are for the one that ends lowest. Spins are parallel out to 4.53 Å, and opposed in all of the Ce–Ce pairs at 4.70 Å and in all at 5.94 Å. The spins form alternating (001) layers, 1.9 to 5.9 Å apart. The pairs that Te bridges at over 140° are Ce–Te–Ce at 5.94 Å (146°) and 6.53 Å (180°), all opposed.", "This is the lowest state found from 14 collinear starts. The list's distances and energies, per Ce, are from rougher runs with fewer k-points, on the structure relaxed from parallel spins. With the two compared states relaxed and with the full k-points, this state lies 60 meV per Ce below parallel spins. The list leaves out further states, from −1.9 up.", "In our runs on such 4f spins, the parallel order and the best opposed one mostly lie within a few meV, so a difference this large probably comes from another filling of the 4f orbitals. So the order is in doubt."]}}